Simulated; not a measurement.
{"formula": "HfAl3", "space_group": "I4/mmm", "property": "Seebeck coefficient against doping and temperature", "of": {"carriers": "electrons"}, "method": {"name": "Boltzmann equation at a constant relaxation time, on HSE06's bands with spin–orbit coupling, as our own script fitted them to its levels and r²SCAN's", "program": "Our DFT code and BoltzTraP2 26.3.1", "known_error": "In our tests on five undoped semimetals at 300 K, it had the wrong sign in two, and missed the measured coefficients by 8 to 79 μV/K, while it gave another, Fe₂VAl, a false gap of about 1 eV. In later tests with our DFT code on ScAs and WSi₂, whose bands overlap by over 1 eV, it had the right signs, and missed their small coefficients by up to 7 μV/K. Our only test on a doped crystal whose bands overlap by over 0.1 eV in r²SCAN was Cu₃SbSe₄, which is really a semiconductor, and there it missed measured coefficients by up to 370 μV/K."}, "notes": ["Each mass is that of one parabolic band with as many electrons and the same conductivity or Seebeck coefficient. Those are of the electrons alone, and count the undoped crystal's own among them.", "The values without an axis are for grains of all orientations side by side.", "While one sign of carrier conducts, the coefficient depends on how the relaxation time changes with energy, and not on its length. The second set of values has scattering in proportion to the density of states, which in doped crystals missed measurements by more, nearly always falling short, and sometimes had the wrong sign. Among undoped semimetals it had the measured sign in CoSi, NbP, NbAs, TaAs and ScAs, but on r²SCAN's bands not in Fe₂VAl.", "Doping only moves the Fermi level in the static crystal's bands, which is crude at 10²¹ per cm³. Phonon drag and polarons are left out, and whether the crystal can be so doped or so heated isn't calculated."], "caution": "Some of these results are doubtful; see the notes after them.", "structure": {"cell": {"a": 3.974, "c": 17.07}, "sites": [["Hf", "4e", 0, 0, 0.1194], ["Al", "4c", 0, 0.5, 0], ["Al", "4d", 0, 0.5, 0.25], ["Al", "4e", 0, 0, 0.3749]], "relaxed_in": "r²SCAN", "starting_structure": "a calculated one from the Materials Project"}, "values": {"seebeck_coefficient_microvolt_per_K": null}, "ground_state": {"method": "r²SCAN", "program": "our DFT code", "energy_above_hull_meV_per_atom": 0, "magnetic_order": "none"}, "notes_on_the_results": {"notes": ["The interpolation misses further points by about 13 meV, which is more than our check allows. So the figures are only a guide, and aren't counted as this crystal's values.", "The bands are r²SCAN's, corrected by a fit to HSE06's own levels at 54 k-points. Near the edges the fit misses a point that is left out of it by about 6 meV, on average.", "The bands have an overlap of 2.75 eV, against an overlap of 2.47 eV in r²SCAN with spin–orbit coupling. A narrow gap or an overlap can change much with the method, and these results with it.", "Within 0.3 eV of their bottom, the conduction bands have minima at the zone-boundary point k = (0.5, 0.5, 0.5) (2 valleys). Here k is in the reciprocal axes of the conventional cell. Valleys with a barrier of under 15 meV between them count as one.", "BoltzTraP2 interpolated the bands from 799 k-points that symmetry leaves distinct, and misses further points in and around the overlap by about 13 meV.", "If the real crystal has a gap, even HSE06 may leave it too narrow or closed, since the structure was relaxed without one, which can move the bonds that set it.", "The undoped crystal's own electrons and holes change the coefficient by 10 μV/K or more up to 10²¹ per cm³ at 300 K, up to 10²¹ at 600 K and up to 10²¹ at 900 K, and the second set's often at heavier doping and lower temperature too. Those values, of which some even have their sign reversed, hang on the overlap, and on giving electrons and holes the same relaxation time.", "The undoped values hang on the overlap, and the coefficient above all on the assumption that electrons and holes have the same relaxation time.", "No doping that was calculated gives the coefficient the carriers' own sign, so they have no power factor.", "The remaining notes are on the crystal's structure and ground state.", "Only estimates put some other structures of this formula higher, so one may still be lower. They rest partly on a stored DFT result in ABINIT's r²SCAN, shifted by a fit to the scale of our DFT code's r²SCAN, and partly on a structure that a learned potential relaxed, and DFT didn't."]}, "run_times": {"this_property": ["Our DFT code, r²SCAN+SOC single point with band energies, 11 runs (8 atoms, 512 k-points): from 9 s (bands at 55 k-points) to 25 s (bands at 126 k-points) on 16 vCPUs (AMD EPYC), summing to 3.0 min.", "Gaussian-process model of a hybrid's correction to the bands, 4 runs: 1 to 2 s each on 4 vCPUs (Intel Xeon), summing to 7 s.", "Our DFT code, HSE06+SOC single point with band energies, 3 runs (8 atoms, 75 k-points, light settings): from 4.5 min to 8.4 min (both of those: bands at 12 k-points) on 16 vCPUs, summing to 21 min.", "BoltzTraP2, band interpolation and Boltzmann transport (8 atoms, 16 bands, 799 irreducible k-points): 36 s on 4 vCPUs (Intel Xeon).", "BoltzTraP2, band interpolation and search for valleys (8 atoms, 16 bands, 799 irreducible k-points): 26 s on 4 vCPUs (Intel Xeon).", "Together these used 6.5 vCPU-hours."]}}